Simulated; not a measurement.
{"material": "amorphous Si₀.₇B₀.₃O₁.₈₅ on GaN", "family": "amorphous insulators on GaN and silicon carbide", "design": {"channel": "GaN", "host": "Si", "guest": "B", "share": 0.3, "nitrogen": 0}, "what": "one cell of amorphous Si₀.₇B₀.₃O₁.₈₅", "formula": "B12O74Si28", "method": "Quenched from the melt with the learned potential PET-MAD, which also gave the vibrations, and relaxed with its cell in r²SCAN (our DFT code). The gap with vibrations is from one snapshot, so its difference from the gap at rest is noisy. A gap is at Γ. It passes over one filled level for every 20 anions, and up to as many empty ones that are spread over fewer than ten atoms. The optical permittivity is from r²SCAN in VASP.", "check_against_measurements": {"summary": "Barriers for holes were compared with 18 photoemission values from three groups, mostly of simple oxides on GaN. A change of insulator within one group's values was 0.63 eV off, against 1.03 eV for predicting no change, but among the metal oxides alone it was hardly better than predicting no change. Barriers for electrons failed the same check (1.6 eV off, no better than no change), and oxynitrides, the interface's own dipole and the other properties are unchecked.", "properties": {"barrier for holes": {"bar": "missed, with an error in a change of 0.63 eV, where 0.5 was allowed and predicting no change gives 1.03", "least_change_taken_as_resolved": "0.65 eV"}}, "failed": {"barrier for electrons": "an error in a change of 1.63 eV, against a bar of 0.50 and 1.60 for predicting no change"}}, "known_limit": "Against 12 measured cases on GaN and SiC, ten of this method's conduction edges were within about 0.8 eV, as often high as low. MgO's was about 3 eV too low, and that of an oxide of Al and Ti 1.5 eV too high. So a change in the barrier for electrons between insulators was no better than predicting none.", "caveats": ["By our own rule, a cell is partly crystallised if its cations' strongest Bragg peak is over half a perfect crystal's. Glassy ones have 0.15 to 0.4 of it, and some lie between.", "The hybrid's gaps of these glasses can miss those of real films by about 2 eV either way. Silica's is 9.9 eV against a measured 8.9 (Afanas'ev and Stesmans, 2000), and MgO's barriers on GaN are 2.3 eV for holes and 0.1 for electrons, against a measured 1.2 and 2.8 (Supardan and colleagues, 2019)."], "quench_ps": 13.8, "partly_crystallised": false, "density_g_cm3": 2.126, "optical_permittivity_zz": 2.145, "gap_ev": {"r2scan": 6.472, "hse06": 7.619, "dielectric_dependent_pbe0": 10.639, "dielectric_dependent_pbe0_with_vibrations": 10.246}, "cations": {"B": {"anions_around": 3.0, "median_bond_angstrom": 1.365}, "Si": {"anions_around": 4.0, "median_bond_angstrom": 1.616}}, "largest_force_left_ev_angstrom": 0.022, "structure_from_learned_potential": {"lattice_angstrom": [[11.773, 0.0, 0.0], [0.0, 11.773, 0.0], [0.0, 0.0, 11.773]], "sites_fractional": [["O", 0.4972, 0.8967, 0.4799], ["O", 0.5723, 0.6245, 0.0203], ["O", 0.2713, 0.1595, 0.9601], ["Si", 0.2009, 0.1844, 0.4339], ["O", 0.6476, 0.0287, 0.0768], ["Si", 0.5617, 0.9573, 0.9941], ["Si", 0.7156, 0.1179, 0.6923], ["O", 0.8051, 0.8651, 0.412], ["Si", 0.7859, 0.0104, 0.081], ["O", 0.5941, 0.1409, 0.7508], ["O", 0.6911, 0.4525, 0.5357], ["O", 0.8822, 0.3414, 0.5253], ["O", 0.9894, 0.3045, 0.7293], ["O", 0.8861, 0.837, 0.5934], ["O", 0.2262, 0.3121, 0.1615], ["Si", 0.6829, 0.5465, 0.001], ["B", 0.7055, 0.1284, 0.4558], ["Si", 0.4679, 0.7107, 0.0267], ["O", 0.0103, 0.6831, 0.3543], ["Si", 0.333, 0.2594, 0.2289], ["O", 0.0116, 0.5608, 0.8936], ["B", 0.2366, 0.7518, 0.5454], ["B", 0.7431, 0.9706, 0.8648], ["Si", 0.1231, 0.4963, 0.9413], ["O", 0.3954, 0.856, 0.2865], ["O", 0.0972, 0.0991, 0.4086], ["O", 0.2253, 0.0645, 0.7568], ["O", 0.634, 0.4378, 0.9287], ["Si", 0.4005, 0.1542, 0.005], ["O", 0.4081, 0.1907, 0.1368], ["O", 0.119, 0.3669, 0.8947], ["O", 0.113, 0.4867, 0.0791], ["B", 0.5044, 0.4116, 0.2962], ["O", 0.0064, 0.292, 0.1388], ["O", 0.4107, 0.0047, 0.6517], ["O", 0.7814, 0.3082, 0.1339], ["Si", 0.1842, 0.0839, 0.8861], ["O", 0.9314, 0.7419, 0.9946], ["B", 0.0423, 0.9976, 0.4111], ["O", 0.0886, 0.4306, 0.2927], ["O", 0.0762, 0.9088, 0.3444], ["B", 0.6022, 0.4434, 0.8173], ["O", 0.902, 0.711, 0.7723], ["O", 0.2032, 0.7444, 0.2616], ["O", 0.5888, 0.3728, 0.2268], ["Si", 0.108, 0.3801, 0.167], ["Si", 0.3134, 0.7938, 0.1963], ["B", 0.3335, 0.6099, 0.858], ["B", 0.5091, 0.5879, 0.4385], ["O", 0.618, 0.8673, 0.2957], ["O", 0.378, 0.5785, 0.7546], ["O", 0.2627, 0.1455, 0.5497], ["Si", 0.5058, 0.8265, 0.3622], ["O", 0.2908, 0.1763, 0.3296], ["Si", 0.8912, 0.253, 0.0752], ["Si", 0.7631, 0.3646, 0.4566], ["O", 0.1572, 0.3149, 0.4462], ["O", 0.7453, 0.6572, 0.6203], ["O", 0.0041, 0.8003, 0.1679], ["O", 0.7801, 0.0206, 0.7666], ["O", 0.4554, 0.7763, 0.6651], ["O", 0.7118, 0.0645, 0.3593], ["O", 0.4454, 0.0267, 0.9818], ["O", 0.6968, 0.2442, 0.445], ["Si", 0.8736, 0.3349, 0.6643], ["B", 0.1925, 0.8774, 0.0188], ["O", 0.7845, 0.2356, 0.6957], ["O", 0.8245, 0.4567, 0.7078], ["O", 0.9071, 0.2904, 0.9424], ["O", 0.1285, 0.7796, 0.0107], ["O", 0.3871, 0.6956, 0.9161], ["Si", 0.908, 0.6512, 0.8952], ["O", 0.5101, 0.6915, 0.3866], ["B", 0.0216, 0.7731, 0.0572], ["O", 0.3861, 0.6921, 0.1367], ["Si", 0.7211, 0.4056, 0.2077], ["O", 0.4795, 0.2346, 0.9269], ["O", 0.6305, 0.9416, 0.8749], ["Si", 0.3198, 0.1073, 0.6674], ["O", 0.1259, 0.7397, 0.5212], ["O", 0.6252, 0.5368, 0.7514], ["O", 0.5242, 0.8346, 0.0389], ["O", 0.2399, 0.5565, 0.9011], ["O", 0.8688, 0.1188, 0.0892], ["Si", 0.4138, 0.6461, 0.6402], ["O", 0.4975, 0.5773, 0.5548], ["O", 0.815, 0.9558, 0.9563], ["Si", 0.0194, 0.2784, 0.8613], ["O", 0.729, 0.5172, 0.1276], ["Si", 0.5028, 0.2344, 0.7917], ["O", 0.3997, 0.3637, 0.2894], ["O", 0.0649, 0.1506, 0.8803], ["O", 0.9498, 0.9886, 0.4808], ["O", 0.8051, 0.9385, 0.197], ["O", 0.2974, 0.6561, 0.5663], ["Si", 0.051, 0.6324, 0.4764], ["Si", 0.073, 0.7849, 0.2849], ["Si", 0.4142, 0.8845, 0.5885], ["B", 0.8797, 0.8963, 0.4949], ["O", 0.7827, 0.4185, 0.3312], ["B", 0.1188, 0.416, 0.4037], ["O", 0.2836, 0.8577, 0.5482], ["O", 0.3872, 0.2136, 0.7214], ["O", 0.785, 0.5999, 0.9278], ["O", 0.7059, 0.0763, 0.5604], ["O", 0.5501, 0.3581, 0.7611], ["O", 0.1675, 0.9617, 0.9447], ["Si", 0.7174, 0.526, 0.6499], ["Si", 0.8714, 0.709, 0.6389], ["O", 0.525, 0.4944, 0.3736], ["O", 0.111, 0.509, 0.4731], ["Si", 0.7355, 0.935, 0.316], ["O", 0.2743, 0.8873, 0.1006], ["O", 0.9496, 0.6216, 0.5668]]}, "structure_after_r2scan": {"lattice_angstrom": [[12.014, -0.029, 0.12], [-0.029, 11.771, 0.019], [0.12, 0.019, 11.602]], "sites_fractional": [["O", 0.4952, 0.8938, 0.4767], ["O", 0.5774, 0.6295, 0.0201], ["O", 0.272, 0.1566, 0.9623], ["Si", 0.1995, 0.1876, 0.438], ["O", 0.6477, 0.0255, 0.0769], ["Si", 0.561, 0.9571, 0.9943], ["Si", 0.7148, 0.119, 0.6939], ["O", 0.7989, 0.8675, 0.416], ["Si", 0.7835, 0.0073, 0.0792], ["O", 0.5948, 0.1427, 0.7536], ["O", 0.6933, 0.4541, 0.5367], ["O", 0.8798, 0.341, 0.5235], ["O", 0.9876, 0.303, 0.7248], ["O", 0.8883, 0.8382, 0.593], ["O", 0.2231, 0.3153, 0.1613], ["Si", 0.6819, 0.5461, 0.0016], ["B", 0.7042, 0.1284, 0.4555], ["Si", 0.4695, 0.7083, 0.0265], ["O", 0.015, 0.6892, 0.3591], ["Si", 0.3291, 0.2646, 0.2273], ["O", 0.0127, 0.5623, 0.8909], ["B", 0.2397, 0.7521, 0.5458], ["B", 0.7411, 0.9668, 0.8637], ["Si", 0.1209, 0.4971, 0.9385], ["O", 0.398, 0.8587, 0.28], ["O", 0.0958, 0.1038, 0.4175], ["O", 0.2317, 0.0638, 0.7586], ["O", 0.6313, 0.4384, 0.9297], ["Si", 0.3991, 0.155, 0.004], ["O", 0.4035, 0.1927, 0.1367], ["O", 0.1194, 0.3698, 0.8859], ["O", 0.1056, 0.4823, 0.0777], ["B", 0.5045, 0.4086, 0.2933], ["O", 0.0056, 0.2846, 0.1408], ["O", 0.4124, 0.0053, 0.6492], ["O", 0.7841, 0.3069, 0.1324], ["Si", 0.1851, 0.0844, 0.8877], ["O", 0.9325, 0.7335, 0.0075], ["B", 0.0432, 0.0012, 0.4146], ["O", 0.0814, 0.4251, 0.296], ["O", 0.0855, 0.9132, 0.3511], ["B", 0.6022, 0.4447, 0.8167], ["O", 0.901, 0.7163, 0.7789], ["O", 0.2066, 0.7472, 0.2653], ["O", 0.5903, 0.3612, 0.2308], ["Si", 0.1033, 0.3762, 0.168], ["Si", 0.3155, 0.7926, 0.1945], ["B", 0.3329, 0.6061, 0.8583], ["B", 0.5077, 0.5877, 0.4328], ["O", 0.6184, 0.8658, 0.2934], ["O", 0.3743, 0.575, 0.7515], ["O", 0.2644, 0.147, 0.5507], ["Si", 0.5044, 0.8258, 0.3564], ["O", 0.287, 0.1818, 0.3303], ["Si", 0.8926, 0.2502, 0.0747], ["Si", 0.7626, 0.364, 0.4572], ["O", 0.1567, 0.3176, 0.4525], ["O", 0.7525, 0.6578, 0.6219], ["O", 0.0139, 0.8098, 0.171], ["O", 0.7783, 0.0217, 0.7665], ["O", 0.451, 0.7754, 0.666], ["O", 0.708, 0.0648, 0.3574], ["O", 0.4499, 0.0305, 0.9814], ["O", 0.6965, 0.2444, 0.4465], ["Si", 0.8723, 0.3342, 0.6647], ["B", 0.1906, 0.8745, 0.0162], ["O", 0.7835, 0.2361, 0.699], ["O", 0.8243, 0.456, 0.7095], ["O", 0.9125, 0.2917, 0.9415], ["O", 0.126, 0.7777, 0.005], ["O", 0.3921, 0.6867, 0.9163], ["Si", 0.9092, 0.6499, 0.9006], ["O", 0.5042, 0.6903, 0.3781], ["B", 0.0239, 0.7725, 0.0604], ["O", 0.3869, 0.6885, 0.1381], ["Si", 0.7188, 0.4001, 0.2079], ["O", 0.4738, 0.2398, 0.9249], ["O", 0.6304, 0.9381, 0.8739], ["Si", 0.324, 0.108, 0.6663], ["O", 0.1305, 0.7394, 0.5273], ["O", 0.6276, 0.5394, 0.7517], ["O", 0.5174, 0.8354, 0.0383], ["O", 0.2372, 0.559, 0.9031], ["O", 0.8651, 0.1164, 0.0826], ["Si", 0.4124, 0.645, 0.637], ["O", 0.4977, 0.5786, 0.5512], ["O", 0.811, 0.9479, 0.9547], ["Si", 0.0222, 0.2793, 0.8571], ["O", 0.7209, 0.5138, 0.1301], ["Si", 0.5034, 0.237, 0.7887], ["O", 0.3986, 0.3691, 0.2816], ["O", 0.07, 0.1533, 0.8782], ["O", 0.9449, 0.9906, 0.4745], ["O", 0.8041, 0.937, 0.1968], ["O", 0.3011, 0.6566, 0.5608], ["Si", 0.0547, 0.6352, 0.4809], ["Si", 0.0794, 0.7907, 0.289], ["Si", 0.4132, 0.8839, 0.5879], ["B", 0.8768, 0.8982, 0.4938], ["O", 0.7813, 0.4172, 0.3297], ["B", 0.1165, 0.4161, 0.4069], ["O", 0.285, 0.8585, 0.5499], ["O", 0.3926, 0.2146, 0.7162], ["O", 0.7885, 0.5949, 0.9308], ["O", 0.7059, 0.0761, 0.5612], ["O", 0.5518, 0.3606, 0.758], ["O", 0.163, 0.9632, 0.9481], ["Si", 0.7218, 0.5271, 0.6512], ["Si", 0.8746, 0.7114, 0.6432], ["O", 0.5254, 0.4935, 0.3685], ["O", 0.1119, 0.5118, 0.4737], ["Si", 0.7322, 0.9345, 0.3167], ["O", 0.2743, 0.8801, 0.0939], ["O", 0.9553, 0.624, 0.5745]]}, "run_times": ["r²SCAN and HSE06 on the channel's crystal in our DFT code (4 atoms): 11 s on 16 vCPUs (Intel Xeon).", "melt, quench and vibrations of the glass with PET-MAD, 6 runs (114 atoms): 1,410 to 1,624 s each on 4 vCPUs (Intel Xeon).", "r²SCAN relaxation of the glass in our DFT code, 6 runs (114 atoms): 111 to 487 s each on 16 vCPUs (AMD EPYC, Intel Xeon).", "levels of the glass in our DFT code, once with HSE06 and twice with dielectric-dependent PBE0, 6 runs (114 atoms): 190 to 343 s each on 16 vCPUs (AMD EPYC).", "melt and quench of the insulator on the channel with PET-MAD, 10 runs (308 atoms): 949 to 1,938 s each on 16 vCPUs (AMD EPYC, Intel Xeon).", "r²SCAN relaxation of the stack in our DFT code, 10 runs (398 atoms): 405 to 682 s each on 16 vCPUs (AMD EPYC, Intel Xeon)."]}